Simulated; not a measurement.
{"formula": "CoNpF6", "space_group": "R-3m", "property": "magnetic ground state among collinear orders", "method": {"name": "r²SCAN+U (U = 2.3 eV on Co and 1 eV on Np)", "program": "dft", "known_error": "On oxides and halides with a U in our tests, it told rightly whether a magnet has a net moment or is an antiferromagnet in 158 of 184, missed measured ordered moments by 0.3 μB on average, and gave an order to 10 of 11 that really have none."}, "notes": ["The moments are spins alone, and a site's is that within a sphere whose radius is about 0.4 of its atom's shortest bond.", "The values with spin–orbit coupling rest on a further run, with no atom moved and the spins started along c. All the others leave it out. A small change in an actinide's spin doesn't show that the coupling matters little.", "The moments on neptunium are the spins alone, without the orbital moment, which opposes the spin and is usually as large or larger. The real moments on neptunium, and their order, may be quite different, or they may vanish.", "In our tests on five chlorides and bromides, the gap in r²SCAN with a U was up to 1.5 eV too narrow. We have tested no fluoride, whose gap may be several eV too narrow."], "caution": "Some of these results are doubtful; see the notes after them.", "structure": {"cell": {"a": 5.972, "c": 14.405}, "sites": [["Co", "3a", 0, 0, 0], ["Np", "3b", 0, 0, 0.5], ["F", "18h", 0.1617, 0.8383, 0.0797]], "relaxed_in": "r²SCAN+U (U = 2.3 eV on Co and 1 eV on Np)", "starting_structure": "a calculated one from the Alexandria database"}, "values": {"magnetic_order": "ferromagnetic", "kind_of_order_is_decided_in_this_method": true, "net_moment_μB_per_formula_unit": 6.0, "magnetisation_T": 0.47, "site_moments_μB": {"Co": 2.64, "Np": 2.61}, "with_spin_orbit": {"sizes_of_spin_moments_μB": {"Co": 2.64, "Np": 2.48}, "net_spin_moment_μB_per_formula_unit": 5.87}, "without_it_on_the_same_k_points": {"sizes_of_spin_moments_μB": {"Co": 2.64, "Np": 2.61}, "net_spin_moment_μB_per_formula_unit": 6.0}, "list_of_orders": [{"order": "parallel spins", "energy_meV_per_magnetic_atom": 0}, {"order": "spins opposed in 1/6 of the Co–Np pairs at 4.20 Å and 1/3 of the Co–Co pairs at 5.91 Å", "energy_meV_per_magnetic_atom": 3.5}, {"order": "spins opposed in 1/3 of the Co–Np pairs at 4.20 Å and 2/3 of the Co–Co pairs at 5.91 Å", "energy_meV_per_magnetic_atom": 6.9}, {"order": "Co opposed to Np (spins opposed in all of the Co–Np pairs at 4.20 Å and none of the Co–Co pairs at 5.91 Å)", "energy_meV_per_magnetic_atom": 21}]}, "ground_state": {"method": "r²SCAN+U", "program": "dft", "energy_above_hull_meV_per_atom": 53}, "notes_on_the_results": {"notes": ["By their coarse meshes of k-points, the list's energies can be several meV off.", "The crystal's relaxation began in space group Fm-3m with 8 atoms in the primitive cell, and didn't keep that symmetry.", "The pairs that F bridges at over 140° are Co–F–Np at 4.20 Å (179°).", "This is the lowest state found from ten collinear starts. The list's distances and energies, per Co or Np atom, are from rougher runs with fewer k-points, on the structure relaxed from parallel spins. With the two compared states relaxed and with the full k-points, the best other state of short period (spins opposed in 1/3 of the Co–Np pairs at 4.20 Å and 2/3 of Co–Co at 5.91 Å) lies 6.9 meV per Co or Np atom higher. An order that turns over less often, as with two layers up and two down, or unevenly, as with one spin in four, lies closer to parallel spins, at +3.5 meV per Co or Np atom with the full k-points, but isn't counted as the best other state. The list leaves out further states, from +7.1 up.", "The electrons with a U may settle in several states, and this is the lowest that a search found in this cell. The orbitals with a U have less symmetry than the starting structure, and the atoms were free to follow. An order of f orbitals can distort a crystal far more here than it really does. A run that starts from free atoms' orbitals, with high parallel spins, ends instead in a metal. That lies 160 meV per atom above the lowest state that a search of the orbitals finds, with both on a starting guess that a learned potential had relaxed and DFT hadn't."]}}